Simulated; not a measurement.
{"formula": "Sr6Y2Al4O15", "space_group": "C2", "property": "quasiparticle band gap", "method": {"name": "G₀W₀ from r²SCAN, without phonons or spin–orbit coupling, but for the values that name the coupling", "program": "dft", "known_error": "In our tests on 25 oxides such as SnO₂, CaO and LaAlO₃, G₀W₀ from r²SCAN missed 12 measured band gaps by 0.4 eV on average, either way, and lay 0.3 above 13 edges of absorption."}, "notes": ["For the gap with spin–orbit coupling, each band edge is moved as the coupling moves it in r²SCAN.", "Excitons absorb light below this gap: by some tens of meV in a covalent semiconductor, by up to several tenths of an eV in an oxide, and by 1 to 4 eV where molecular ions or separate groups, such as NO₂⁻ or VO₄³⁻, hold them.", "The DFT code gives the quasiparticle levels, and our own scripts extrapolate them in plane waves and k-points and interpolate them onto a denser mesh of k-points.", "Coordinates of k are in the reciprocal axes of the conventional cell."], "caution": "Some of these results are doubtful; see the notes after them.", "values": {"band_gap_eV": 6.64, "gap_type": "indirect", "valence_top_at": "zone-boundary point k = (0, 0, 0.5)", "conduction_bottom_at": "Γ", "least_direct_gap_eV": 6.79, "least_direct_gap_at": "Γ", "numerical_error_eV": 0.1, "quasiparticle_weight_at_valence_top": 0.78, "quasiparticle_weight_at_conduction_bottom": 0.85, "gap_between_the_same_states_in_r²SCAN_eV": 4.82, "gap_between_the_same_states_with_bare_exchange_eV": 14.0, "band_gap_with_spin_orbit_eV": 6.64, "least_direct_gap_with_spin_orbit_eV": 6.79}, "structure": {"cell": {"a": 17.579, "b": 5.732, "c": 7.698, "beta": 90.75}, "sites": [["Sr", "2a", 0, 0, 0], ["Sr", "2b", 0, 0.9354, 0.5], ["Sr", "4c", 0.1591, 0.5645, 0.9672], ["Sr", "4c", 0.1733, 0.5452, 0.5043], ["Y", "4c", 0.157, 0.0405, 0.2463], ["Al", "4c", 0.013, 0.5006, 0.2267], ["Al", "4c", 0.1907, 0.0522, 0.7561], ["O", "2a", 0, 0.5041, 0], ["O", "4c", 0.0432, 0.216, 0.272], ["O", "4c", 0.0706, 0.6139, 0.6918], ["O", "4c", 0.0883, 0.7041, 0.2589], ["O", "4c", 0.1371, 0.0327, 0.9482], ["O", "4c", 0.1591, 0.0401, 0.5372], ["O", "4c", 0.2399, 0.3199, 0.7668], ["O", "4c", 0.2394, 0.3292, 0.227]], "relaxed_in": "r²SCAN", "starting_structure": "a calculated one from the Materials Project"}, "ground_state": {"method": "r²SCAN", "program": "dft", "energy_above_hull_meV_per_atom": 0, "band_gap_eV": 4.82, "magnetic_order": "none"}, "notes_on_the_results": {"notes": ["Those differ slightly, which adds to the error of any difference between the runs, and can by itself fail a check.", "On 16 k-points, with the screening and the empty bands cut off at 100 eV, G₀W₀'s gap is an unconverged 6.12 eV. Extrapolating the mesh, from 10 and 16 points, changes that by −0.03 eV. Extrapolating the basis, by runs with harder PAW files and cutoffs of up to 260 eV on a coarser mesh, and by a remainder that is fitted to higher cutoffs in small cells, changes it by +0.55 eV. The numerical error is about ±0.10 eV, mostly from the basis.", "Spin–orbit coupling changes r²SCAN's gap by under 0.02 eV."]}, "run_times": {"this_property": ["G₀W₀@r²SCAN quasiparticle energies with their ground state, 2 runs (27 atoms, 973 bands, 100 eV screening cutoff): 44 s (10 k-points) and 53 s (16 k-points) on 16 vCPUs (AMD EPYC).", "G₀W₀@r²SCAN quasiparticle energies with their ground state (27 atoms, 3 k-points, 973 bands, 100 eV screening cutoff): 86 s on 4 vCPUs (Intel Xeon).", "G₀W₀@r²SCAN quasiparticle energies with their ground state (27 atoms, 3 k-points, 1,055 bands, 105 eV screening cutoff): 21 min on 4 vCPUs (Intel Xeon).", "G₀W₀@r²SCAN quasiparticle energies with their ground state (27 atoms, 3 k-points, 1,974 bands, 165 eV screening cutoff): 6.3 min on 16 vCPUs (AMD EPYC).", "G₀W₀@r²SCAN quasiparticle energies with their ground state (27 atoms, 3 k-points, 3,800 bands, 260 eV screening cutoff): 18 min on 60 vCPUs (Intel Xeon).", "r²SCAN single point with band energies (27 atoms, 24 k-points, bands at 7 k-points): 31 s on 4 vCPUs (Intel Xeon).", "r²SCAN+SOC single point with band energies (27 atoms, 24 k-points, with a search for the band edges over many further k-points): 35 s on 16 vCPUs (AMD EPYC).", "Together these used 22 vCPU-hours."]}}